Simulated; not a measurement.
{"formula": "La2RuIr3Sb4", "space_group": "P-4m2", "property": "Bader charges", "method": {"name": "r²SCAN, with Bader's analysis of the density", "program": "our DFT code", "known_error": "In our tests on over 100 crystals, our DFT code's and VASP's mean charges of an element differed by 0.01 e in the median, and by about 0.3 e at most, in perchlorates, where our DFT code's match a calculation with all the electrons."}, "notes": ["Sites are numbered by element in the order of the structure's list, and are given only where an element's atoms differ by 0.05 e or more.", "A Bader charge is not an oxidation state: in a salt it's usually smaller, and in an alloy it also counts how the atoms share the space.", "Our own script averages the atoms' charges, and gives any maximum of the density on a bond between two like atoms of a non-metal or metalloid to those atoms.", "Electrons between the atoms, as in an electride, count as an atom's unless the density has a maximum there.", "The values leave out spin–orbit coupling."], "values": {"mean_charges_e": {"La": 1.61, "Ru": -0.51, "Ir": -1.26, "Sb": 0.27}, "charges_of_unlike_sites_e": {"Ir1": -1.05, "Ir2": -1.36, "Sb1": 0.39, "Sb2": 0.39, "Sb3": 0.15}, "mean_basin_volumes_Å3": {"La": 21.9, "Ru": 20.5, "Ir": 23.9, "Sb": 20.4}}, "structure": {"cell": {"a": 4.536, "c": 10.581}, "sites": [["La", "2g", 0, 0.5, 0.2491], ["Ru", "1a", 0, 0, 0], ["Ir", "1b", 0.5, 0.5, 0], ["Ir", "2g", 0, 0.5, 0.6229], ["Sb", "1c", 0.5, 0.5, 0.5], ["Sb", "1d", 0, 0, 0.5], ["Sb", "2g", 0, 0.5, 0.869]], "relaxed_in": "r²SCAN", "starting_structure": "a calculated one from the Alexandria database"}, "ground_state": {"method": "r²SCAN", "program": "our DFT code", "energy_above_hull_meV_per_atom": 23, "magnetic_order": "none"}, "run_times": {"this_property": ["Our DFT code, r²SCAN single point with Bader charges (10 atoms, 384 k-points): 37 s on 4 vCPUs (AMD EPYC)."]}}